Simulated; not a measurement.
{"formula": "DyPtSb", "space_group": "F-43m", "property": "point defect", "of": {"defect": "O on Sb's site"}, "method": {"name": "HSE06 supercell at one k-point, with the atoms held where r²SCAN left them after a search in PBEsol, and corrected for its size", "program": "VASP 6.6.1, with our DFT code for the band gap and the permittivities, our DFT code for the step to the valence-band top, and pydefect 0.10.1 for the correction", "known_error": "Twenty donors' levels were 0.13 eV from measured ones on average, but the eight deeper than 0.1 eV were 0.3 off and the worst 1.2. Any check of this hybrid's levels against measurement, here or in the notes, used r²SCAN's step from the supercell's highest filled level to the valence-band top. None was repeated with the hybrid's own step, which is used here. That step is calculated in our DFT code, and is taken to be the same in VASP."}, "notes": ["Only the nearest neighbours are listed, so longer bonds may be left out.", "The remaining notes are on the crystal's structure and ground state.", "Dy is calculated as trivalent, with its 4f electrons held in the core, so their moment and levels are left out. Its PAW file is pslibrary's, regenerated with an added f projector that was set by agreement with VASP.", "The ground state's band edges weren't searched for again with spin–orbit coupling, so its gap with that may be too wide. The ground state's two gaps alone don't show whether spin–orbit coupling has inverted the bands.", "With spin–orbit coupling a gap in r²SCAN is usually too narrow, unless the bands are inverted, so it needn't be nearer the real one than the gap without.", "The ground state's values with spin–orbit coupling are our DFT code's without it, plus the changes that VASP finds in r²SCAN, since our DFT code can't add it with our PAW files that hold 4f electrons in the core."], "caution": "Some of these results are doubtful; see the notes after them.", "structure": {"cell": {"a": 6.568}, "sites": [["Dy", "4a", 0, 0, 0], ["Pt", "4c", 0.25, 0.25, 0.25], ["Sb", "4b", 0.5, 0.5, 0.5]], "relaxed_in": "r²SCAN", "starting_structure": "a calculated one from the Materials Project"}, "values": {"host_band_gap_eV": 0.77, "stable_charges": [0, -1], "further_charges_may_be_stable": true, "transition_levels": [{"charges": "0/-1", "above_valence_band_eV": 0.22, "below_conduction_band_eV": 0.56}]}, "ground_state": {"method": "r²SCAN", "program": "our DFT code", "energy_above_hull_meV_per_atom": 0, "magnetic_order_without_4f_moments": "none"}, "notes_on_the_results": {"notes": ["Charges from +1 to −3 were calculated, in a supercell of 48 atoms whose images lie 11.4 Å apart. There, at one mean-value k-point, away from Γ, VASP relaxed 22 defect structures with PBEsol, and then, with r²SCAN, the best at each charge that the defect held. A relaxation stops, often at its first step in the second functional, once it is predicted to gain under 4 meV more in the first or 8 meV in the second, and that gain is counted. One that runs out of steps may have up to 50 meV left. The size correction (after Kumagai and Oba) uses a static permittivity of 19.4. Across a direct gap of only 0.44 eV that permittivity may be too large, and so the correction too small.", "VASP then ran HSE06 on four of the defect's structures and on the perfect cell, with the atoms held. Those are the states that were stable in r²SCAN or might become so, and the hybrid hasn't tested any other charge. The valence-band top is the perfect cell's highest level, moved by HSE06's own step from its k-point to the true top, and the gap of 0.8 eV is HSE06's by our DFT code. These values leave out spin–orbit coupling, which narrows the ground state's gap by 0.24 eV. The 4f electrons of Dy are held in the core, so any band edge, level or trapping that they would bring is left out. The step from the perfect cell's highest filled level to the valence-band top is 0.64 eV, by two HSE06 runs in our DFT code on r²SCAN's structures: the perfect supercell at its one k-point, and the crystal's own cell on a k-mesh. Having only one k-point shifts that level, usually downwards through the exact exchange, and counting the step from it cancels that error.", "A carrier is widely spread in the hybrid. In so small a cell its exchange with itself and the size correction then make its level too deep, so that isn't settled.", "A charge of −2 isn't counted, since its last carriers are probably the band's own, which only so small a cell holds near the defect.", "As the Fermi level rises through the gap, the defect's charge seems to go from 0 to −1, then −2. (0/−1) lies 0.22 eV above the valence-band top and 0.56 eV below the conduction-band bottom. (−1/−2) isn't settled, and came out 0.72 eV above the valence-band top and 0.06 eV below the conduction-band bottom. No positive state was found to be stable in the gap (though the crossing (+1/0) lies only 0.14 eV inside the valence band).", "Counting from the valence-band top, the study from r²SCAN's energies, in the same gap, has (0/−1) at 0.24 eV.", "At a charge of 0, with one unpaired electron and 63% of the atoms' spin on four Dy and one Pt, it has 3 Dy at 2.22 Å, where Sb had 4 Pt at 2.84 Å and 6 Dy at 3.28 Å (of which 3 Dy are now 4.39 Å away and 4 Pt are now 3.08 to 4.59 Å away), and lies 1.6 Å off the site. At a charge of −1, it has 3 Dy at 2.20 Å, where Sb had 4 Pt at 2.84 Å and 6 Dy at 3.28 Å (of which 3 Dy are now 4.49 Å away and 4 Pt are now 3.12 to 4.65 Å away), and lies 1.7 Å off the site. At a charge of −2, with one unpaired electron and 58% of the atoms' spin on five Dy and one Pt, it has 3 Dy at 2.14 to 2.20 Å, where Sb had 4 Pt at 2.84 Å and 6 Dy at 3.28 Å (of which 3 Dy are now 4.57 to 4.61 Å away and 4 Pt are now 3.18 to 4.79 Å away), and lies 1.9 Å off the site.", "At a charge of −2 a carrier has a wide orbital, which in so small a cell gains up to 0.12 eV too much by exchange with itself, so it may be bound that much less.", "That near the conduction-band bottom, and at so high a charge, (−1/−2) may not lie in the gap at all, given the error of the correction for the cell's size.", "The remaining notes are on the crystal's structure and ground state.", "Without spin–orbit coupling, a narrow gap in r²SCAN of a compound of Sb, Te, Hg or Tl can be too wide as well as too narrow."]}, "run_times": {"this_property": ["Our DFT code, r²SCAN single point (3 atoms, 5×5×5 k-mesh): 4 s on 4 vCPUs (AMD EPYC).", "Our DFT code, HSE06 single point (3 atoms, 6×6×6 k-mesh): 10 s on 16 vCPUs (AMD EPYC).", "Our DFT code, r²SCAN single point with band energies (3 atoms, 7×7×7 k-mesh, bands at 4 k-points): 5 s on 4 vCPUs (AMD EPYC).", "Our DFT code, r²SCAN DFPT Γ-point phonons, permittivity and Born charges with their ground state (3 atoms, 8×8×8 k-mesh, 10×10×10 non-uniform k-mesh for the field's response in a reduced basis): 2.3 min on 4 vCPUs (AMD EPYC).", "pydefect, finite-size charge corrections, 27 runs: 1 to 3 s each on 4 vCPUs, summing to 59 s.", "Our DFT code, HSE06 single point of the perfect supercell for the step to the valence-band top (48 atoms, 1 k-point): 40 s on 16 vCPUs (Intel Xeon).", "Our DFT code, HSE06 single point with band edges for the step to the valence-band top (3 atoms, 392 k-points): 28 s on 16 vCPUs (Intel Xeon).", "Its runs, timed or not, include those on the perfect crystal, and the semilocal search for the defect's structures."]}}